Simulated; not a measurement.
{"series": "Cl atoms in place of O in amorphous In–Ga–Zn oxide (In:Ga:Zn = 1:1:4)", "what_changes": "the site, named by the metals about the O that was taken out", "about": "These values are gathered from the members' own records, and the series may have further members that aren't given here. A pair of members is compared in the methods that have both. The methods disagree on it if two put it in opposite orders, each by more than any stated margin, and it's otherwise too close to tell if one is within that margin. Signs are counted likewise. A percentage is null where the mean size is within the margin. Agreement between methods doesn't show that they're right.", "quantities": [{"quantity": "the level (+1/−1) from the conduction edge, in eV", "methods_and_checks": ["Plane-wave PAW DFT in our DFT code, in periodic amorphous cells of about 72 metal atoms that a learned potential quenched and r²SCAN relaxed. r²SCAN found the structures, and the hybrids are single points there. DD-PBE0 has 1/ε∞ of exact exchange, and HISS is a double range-separated hybrid. Each site is an O that was chosen at random, apart from its cell's others. \"HSE06, relaxed\" is no single point, but has each structure converged again in HSE06. At each charge DFT relaxed starting structures about the site. Where a first round of those gave a form of the wanted sort, with an even number of electrons, a learned potential proposed more. The lowest form of that sort was taken, which needn't be the lowest in the cell. Where hops were searched, it then settled, step by step, into any lower minimum that it reaches with its charge kept, either over less than 0.2 eV or, if that minimum is no hop away, by a way no higher than its lowest hop. The film wasn't annealed about it. At +1 it's the ion Cl⁻ at the chosen O's site, or within 2.5 Å of it. At −1, r²SCAN searched for a form that traps two further electrons on metals, of which one lies within 4.2 Å of that site or of the ion. Where there is none, or the level (+1/−1) lies over the conduction edge, it's a shallow donor as far as this search shows, and any such trap is at most metastable. Its starts had the ion at or beside its site, so that form and level are for an ion that has had no time to diffuse away. Parting into a neutral vacancy and a distant ion is often lower, and is estimated apart, where both were calculated. That adds the vacancy's formation energy to that of the added ion that is its cell's lowest in r²SCAN, with no interaction or barrier. Charge 0 wasn't searched, since all three traps of one electron that we tested gave it to the band in a larger cell. A formation energy has the Fermi level at the same method's conduction edge, counts Cl from ½Cl₂ and O from ½O₂ at rest, and has Kumagai and Oba's correction for a charge's images. A level (q/q′) is the Fermi level at which those charges' lowest forms tie. Unless they say otherwise, levels are counted from the same method's conduction edge in the perfect cell, with its atoms at rest, so a positive one is in the band. The valence edge is that cell's highest filled level, and a level under it means that the holes would rather be in the band. Two charges' forms may lie at different places, and what is calculated from both then includes the energy of that move. A site that has no such form, as one that traps nothing, has no value. At 30 sites of ten such defects in three compositions, r²SCAN's search was repeated with up to twice the starts and other random shakes. Of their 55 forms, 51 kept their energy within 0.05 eV. The other four differed by 0.3 to 0.5 eV (20 to 35% of r²SCAN's mean gap), two each way, so a search can miss a lower form. The two that fell were among the five traps beside F or Cl, so the level (+1/−1) may well be too high, there by 0.15 eV. In cells four times as large, relaxed again in r²SCAN at the lower cutoff and with no new search, 55 formation energies moved by 0.13 eV, and 39 levels by 0.12 (root mean squares; both about 9% of that gap). Those of charged added O, of two holes and of two trapped electrons moved by up to 0.5. At the same structures, 16 r²SCAN levels differed in VASP by 0.04 eV, and 47 formation energies by 0.08 (root mean squares; 3 and 6% of that gap). At 15 sites this defect's formation energy at +1 was higher there, by 0.13 eV (9%) on average, for a reason that we haven't traced. From each method's conduction edge, 27 two-electron levels of added O, and of N, F or Cl in an O's place, lay on average 0.60 eV higher in r²SCAN than in the RPA with G₀W₀'s edge, and 0.42 higher in HSE06 (20 and 14% of G₀W₀'s gap). DD-PBE0's and HISS's differed from the RPA's by 2 and 4% of it (root mean squares). No energy or level of this defect in an amorphous film was compared with a measurement, so those and their trends with composition are unchecked. In crystals, the enthalpies of making ZnCl₂, GaCl₃ and InCl₃ from their metals' oxides and Cl₂, with O₂ given off, were compared with measured ones, at 298 K and with r²SCAN's harmonic modes. HSE06's were 0.06 eV off for each Cl (a root mean square; 25% of these small enthalpies), within our bar of 0.2 eV, r²SCAN's 28%, DD-PBE0's 24% and HISS's 9%. HSE06's changes between metals were off by 12% of the measured changes, within our bar of 50%. None has dispersion, which would lower these open crystals, so errors may cancel there. HSE06's gap of amorphous InGaZnO₄ is 21% under measured ones, and DD-PBE0's and HISS's are 8 to 9% over."], "members": [{"member": "cell 1, site 83 (Ga2Zn)", "r²SCAN": 0.88, "HSE06": 0.69, "DD-PBE0": 0.32, "HISS": 0.47, "HSE06, relaxed": 0.66}, {"member": "cell 2, site 110 (Zn4)", "note": "One of its forms is shallow in r²SCAN.", "HSE06": 0.88, "DD-PBE0": 0.53, "HISS": 0.68, "HSE06, relaxed": 0.83}, {"member": "cell 3, site 145 (GaZn2)", "r²SCAN": 0.57, "HSE06": 0.35, "DD-PBE0": -0.02, "HISS": 0.07, "HSE06, relaxed": 0.32}, {"member": "cell 4, site 130 (InZn2)", "note": "Its defect led to a lower form of the cell. A form of it settled lower while its hops were searched.", "r²SCAN": 0.94, "HSE06": 0.8, "DD-PBE0": 0.44, "HISS": 0.65, "HSE06, relaxed": 0.78}, {"member": "cell 5, site 107 (InGaZn2)", "note": "One of its forms is shallow in r²SCAN.", "r²SCAN": 0.6, "HSE06": 0.4, "DD-PBE0": 0.03, "HISS": 0.15, "HSE06, relaxed": 0.38}, {"member": "cell 6, site 118 (In2Zn2)", "note": "One of its forms is shallow in r²SCAN.", "HSE06": 1.03, "DD-PBE0": 0.64, "HISS": 0.64, "HSE06, relaxed": 0.99}]}, {"quantity": "the formation energy at charge +1, in eV", "methods_and_checks": ["Plane-wave PAW DFT in our DFT code, in periodic amorphous cells of about 72 metal atoms that a learned potential quenched and r²SCAN relaxed. r²SCAN found the structures, and the hybrids are single points there. DD-PBE0 has 1/ε∞ of exact exchange, and HISS is a double range-separated hybrid. Each site is an O that was chosen at random, apart from its cell's others. \"HSE06, relaxed\" is no single point, but has each structure converged again in HSE06. At each charge DFT relaxed starting structures about the site. Where a first round of those gave a form of the wanted sort, with an even number of electrons, a learned potential proposed more. The lowest form of that sort was taken, which needn't be the lowest in the cell. Where hops were searched, it then settled, step by step, into any lower minimum that it reaches with its charge kept, either over less than 0.2 eV or, if that minimum is no hop away, by a way no higher than its lowest hop. The film wasn't annealed about it. At +1 it's the ion Cl⁻ at the chosen O's site, or within 2.5 Å of it. At −1, r²SCAN searched for a form that traps two further electrons on metals, of which one lies within 4.2 Å of that site or of the ion. Where there is none, or the level (+1/−1) lies over the conduction edge, it's a shallow donor as far as this search shows, and any such trap is at most metastable. Its starts had the ion at or beside its site, so that form and level are for an ion that has had no time to diffuse away. Parting into a neutral vacancy and a distant ion is often lower, and is estimated apart, where both were calculated. That adds the vacancy's formation energy to that of the added ion that is its cell's lowest in r²SCAN, with no interaction or barrier. Charge 0 wasn't searched, since all three traps of one electron that we tested gave it to the band in a larger cell. A formation energy has the Fermi level at the same method's conduction edge, counts Cl from ½Cl₂ and O from ½O₂ at rest, and has Kumagai and Oba's correction for a charge's images. A level (q/q′) is the Fermi level at which those charges' lowest forms tie. Unless they say otherwise, levels are counted from the same method's conduction edge in the perfect cell, with its atoms at rest, so a positive one is in the band. The valence edge is that cell's highest filled level, and a level under it means that the holes would rather be in the band. Two charges' forms may lie at different places, and what is calculated from both then includes the energy of that move. A site that has no such form, as one that traps nothing, has no value. At 30 sites of ten such defects in three compositions, r²SCAN's search was repeated with up to twice the starts and other random shakes. Of their 55 forms, 51 kept their energy within 0.05 eV. The other four differed by 0.3 to 0.5 eV (20 to 35% of r²SCAN's mean gap), two each way, so a search can miss a lower form. The two that fell were among the five traps beside F or Cl, so the level (+1/−1) may well be too high, there by 0.15 eV. In cells four times as large, relaxed again in r²SCAN at the lower cutoff and with no new search, 55 formation energies moved by 0.13 eV, and 39 levels by 0.12 (root mean squares; both about 9% of that gap). Those of charged added O, of two holes and of two trapped electrons moved by up to 0.5. At the same structures, 16 r²SCAN levels differed in VASP by 0.04 eV, and 47 formation energies by 0.08 (root mean squares; 3 and 6% of that gap). At 15 sites this defect's formation energy at +1 was higher there, by 0.13 eV (9%) on average, for a reason that we haven't traced. From each method's conduction edge, 27 two-electron levels of added O, and of N, F or Cl in an O's place, lay on average 0.60 eV higher in r²SCAN than in the RPA with G₀W₀'s edge, and 0.42 higher in HSE06 (20 and 14% of G₀W₀'s gap). DD-PBE0's and HISS's differed from the RPA's by 2 and 4% of it (root mean squares). No energy or level of this defect in an amorphous film was compared with a measurement, so those and their trends with composition are unchecked. In crystals, the enthalpies of making ZnCl₂, GaCl₃ and InCl₃ from their metals' oxides and Cl₂, with O₂ given off, were compared with measured ones, at 298 K and with r²SCAN's harmonic modes. HSE06's were 0.06 eV off for each Cl (a root mean square; 25% of these small enthalpies), within our bar of 0.2 eV, r²SCAN's 28%, DD-PBE0's 24% and HISS's 9%. HSE06's changes between metals were off by 12% of the measured changes, within our bar of 50%. None has dispersion, which would lower these open crystals, so errors may cancel there. HSE06's gap of amorphous InGaZnO₄ is 21% under measured ones, and DD-PBE0's and HISS's are 8 to 9% over."], "members": [{"member": "cell 1, site 83 (Ga2Zn)", "r²SCAN": 2.05, "HSE06": 2.44, "DD-PBE0": 2.81, "HISS": 2.88, "HSE06, relaxed": 2.45}, {"member": "cell 2, site 110 (Zn4)", "r²SCAN": 0.49, "HSE06": 0.81, "DD-PBE0": 1.15, "HISS": 1.14, "HSE06, relaxed": 0.83}, {"member": "cell 3, site 145 (GaZn2)", "r²SCAN": 1.29, "HSE06": 1.67, "DD-PBE0": 2.04, "HISS": 2.06, "HSE06, relaxed": 1.7}, {"member": "cell 4, site 130 (InZn2)", "note": "Its defect led to a lower form of the cell. A form of it settled lower while its hops were searched.", "r²SCAN": 0.25, "HSE06": 0.5, "DD-PBE0": 0.86, "HISS": 0.78, "HSE06, relaxed": 0.53}, {"member": "cell 5, site 107 (InGaZn2)", "r²SCAN": 1.72, "HSE06": 2.05, "DD-PBE0": 2.43, "HISS": 2.47, "HSE06, relaxed": 2.07}, {"member": "cell 6, site 118 (In2Zn2)", "r²SCAN": 0.76, "DD-PBE0": 1.46, "HISS": 1.48, "HSE06, relaxed": 1.13}]}, {"quantity": "the formation energy at charge −1, in eV", "methods_and_checks": ["Plane-wave PAW DFT in our DFT code, in periodic amorphous cells of about 72 metal atoms that a learned potential quenched and r²SCAN relaxed. r²SCAN found the structures, and the hybrids are single points there. DD-PBE0 has 1/ε∞ of exact exchange, and HISS is a double range-separated hybrid. Each site is an O that was chosen at random, apart from its cell's others. \"HSE06, relaxed\" is no single point, but has each structure converged again in HSE06. At each charge DFT relaxed starting structures about the site. Where a first round of those gave a form of the wanted sort, with an even number of electrons, a learned potential proposed more. The lowest form of that sort was taken, which needn't be the lowest in the cell. Where hops were searched, it then settled, step by step, into any lower minimum that it reaches with its charge kept, either over less than 0.2 eV or, if that minimum is no hop away, by a way no higher than its lowest hop. The film wasn't annealed about it. At +1 it's the ion Cl⁻ at the chosen O's site, or within 2.5 Å of it. At −1, r²SCAN searched for a form that traps two further electrons on metals, of which one lies within 4.2 Å of that site or of the ion. Where there is none, or the level (+1/−1) lies over the conduction edge, it's a shallow donor as far as this search shows, and any such trap is at most metastable. Its starts had the ion at or beside its site, so that form and level are for an ion that has had no time to diffuse away. Parting into a neutral vacancy and a distant ion is often lower, and is estimated apart, where both were calculated. That adds the vacancy's formation energy to that of the added ion that is its cell's lowest in r²SCAN, with no interaction or barrier. Charge 0 wasn't searched, since all three traps of one electron that we tested gave it to the band in a larger cell. A formation energy has the Fermi level at the same method's conduction edge, counts Cl from ½Cl₂ and O from ½O₂ at rest, and has Kumagai and Oba's correction for a charge's images. A level (q/q′) is the Fermi level at which those charges' lowest forms tie. Unless they say otherwise, levels are counted from the same method's conduction edge in the perfect cell, with its atoms at rest, so a positive one is in the band. The valence edge is that cell's highest filled level, and a level under it means that the holes would rather be in the band. Two charges' forms may lie at different places, and what is calculated from both then includes the energy of that move. A site that has no such form, as one that traps nothing, has no value. At 30 sites of ten such defects in three compositions, r²SCAN's search was repeated with up to twice the starts and other random shakes. Of their 55 forms, 51 kept their energy within 0.05 eV. The other four differed by 0.3 to 0.5 eV (20 to 35% of r²SCAN's mean gap), two each way, so a search can miss a lower form. The two that fell were among the five traps beside F or Cl, so the level (+1/−1) may well be too high, there by 0.15 eV. In cells four times as large, relaxed again in r²SCAN at the lower cutoff and with no new search, 55 formation energies moved by 0.13 eV, and 39 levels by 0.12 (root mean squares; both about 9% of that gap). Those of charged added O, of two holes and of two trapped electrons moved by up to 0.5. At the same structures, 16 r²SCAN levels differed in VASP by 0.04 eV, and 47 formation energies by 0.08 (root mean squares; 3 and 6% of that gap). At 15 sites this defect's formation energy at +1 was higher there, by 0.13 eV (9%) on average, for a reason that we haven't traced. From each method's conduction edge, 27 two-electron levels of added O, and of N, F or Cl in an O's place, lay on average 0.60 eV higher in r²SCAN than in the RPA with G₀W₀'s edge, and 0.42 higher in HSE06 (20 and 14% of G₀W₀'s gap). DD-PBE0's and HISS's differed from the RPA's by 2 and 4% of it (root mean squares). No energy or level of this defect in an amorphous film was compared with a measurement, so those and their trends with composition are unchecked. In crystals, the enthalpies of making ZnCl₂, GaCl₃ and InCl₃ from their metals' oxides and Cl₂, with O₂ given off, were compared with measured ones, at 298 K and with r²SCAN's harmonic modes. HSE06's were 0.06 eV off for each Cl (a root mean square; 25% of these small enthalpies), within our bar of 0.2 eV, r²SCAN's 28%, DD-PBE0's 24% and HISS's 9%. HSE06's changes between metals were off by 12% of the measured changes, within our bar of 50%. None has dispersion, which would lower these open crystals, so errors may cancel there. HSE06's gap of amorphous InGaZnO₄ is 21% under measured ones, and DD-PBE0's and HISS's are 8 to 9% over."], "members": [{"member": "cell 1, site 83 (Ga2Zn)", "note": "Its own metals are GaZn2.", "r²SCAN": 3.82, "HSE06": 3.82, "DD-PBE0": 3.46, "HISS": 3.82, "HSE06, relaxed": 3.78}, {"member": "cell 2, site 110 (Zn4)", "note": "Its own metals are Zn3. One of its forms is shallow in r²SCAN.", "HSE06": 2.57, "DD-PBE0": 2.2, "HISS": 2.49, "HSE06, relaxed": 2.49}, {"member": "cell 3, site 145 (GaZn2)", "note": "Its own metals are Zn2.", "r²SCAN": 2.43, "HSE06": 2.38, "DD-PBE0": 1.99, "HISS": 2.19, "HSE06, relaxed": 2.34}, {"member": "cell 4, site 130 (InZn2)", "note": "Its defect led to a lower form of the cell.", "r²SCAN": 2.13, "HSE06": 2.11, "DD-PBE0": 1.74, "HISS": 2.07, "HSE06, relaxed": 2.08}, {"member": "cell 5, site 107 (InGaZn2)", "note": "One of its forms is shallow in r²SCAN.", "HSE06": 2.85, "DD-PBE0": 2.48, "HISS": 2.76, "HSE06, relaxed": 2.82}, {"member": "cell 6, site 118 (In2Zn2)", "note": "Its own metals are InZn2. One of its forms is shallow in r²SCAN.", "HSE06": 3.16, "DD-PBE0": 2.74, "HISS": 2.76, "HSE06, relaxed": 3.11}]}, {"quantity": "the Fermi level at which the ion at charge +1 would take two electrons and part into a neutral vacancy and a distant ion, from the conduction edge, in eV", "methods_and_checks": ["Plane-wave PAW DFT in our DFT code, in periodic amorphous cells of about 72 metal atoms that a learned potential quenched and r²SCAN relaxed. r²SCAN found the structures, and the hybrids are single points there. DD-PBE0 has 1/ε∞ of exact exchange, and HISS is a double range-separated hybrid. Each site is an O that was chosen at random, apart from its cell's others. \"HSE06, relaxed\" is no single point, but has each structure converged again in HSE06. At each charge DFT relaxed starting structures about the site. Where a first round of those gave a form of the wanted sort, with an even number of electrons, a learned potential proposed more. The lowest form of that sort was taken, which needn't be the lowest in the cell. Where hops were searched, it then settled, step by step, into any lower minimum that it reaches with its charge kept, either over less than 0.2 eV or, if that minimum is no hop away, by a way no higher than its lowest hop. The film wasn't annealed about it. At +1 it's the ion Cl⁻ at the chosen O's site, or within 2.5 Å of it. At −1, r²SCAN searched for a form that traps two further electrons on metals, of which one lies within 4.2 Å of that site or of the ion. Where there is none, or the level (+1/−1) lies over the conduction edge, it's a shallow donor as far as this search shows, and any such trap is at most metastable. Its starts had the ion at or beside its site, so that form and level are for an ion that has had no time to diffuse away. Parting into a neutral vacancy and a distant ion is often lower, and is estimated apart, where both were calculated. That adds the vacancy's formation energy to that of the added ion that is its cell's lowest in r²SCAN, with no interaction or barrier. Charge 0 wasn't searched, since all three traps of one electron that we tested gave it to the band in a larger cell. A formation energy has the Fermi level at the same method's conduction edge, counts Cl from ½Cl₂ and O from ½O₂ at rest, and has Kumagai and Oba's correction for a charge's images. A level (q/q′) is the Fermi level at which those charges' lowest forms tie. Unless they say otherwise, levels are counted from the same method's conduction edge in the perfect cell, with its atoms at rest, so a positive one is in the band. The valence edge is that cell's highest filled level, and a level under it means that the holes would rather be in the band. Two charges' forms may lie at different places, and what is calculated from both then includes the energy of that move. A site that has no such form, as one that traps nothing, has no value. At 30 sites of ten such defects in three compositions, r²SCAN's search was repeated with up to twice the starts and other random shakes. Of their 55 forms, 51 kept their energy within 0.05 eV. The other four differed by 0.3 to 0.5 eV (20 to 35% of r²SCAN's mean gap), two each way, so a search can miss a lower form. The two that fell were among the five traps beside F or Cl, so the level (+1/−1) may well be too high, there by 0.15 eV. In cells four times as large, relaxed again in r²SCAN at the lower cutoff and with no new search, 55 formation energies moved by 0.13 eV, and 39 levels by 0.12 (root mean squares; both about 9% of that gap). Those of charged added O, of two holes and of two trapped electrons moved by up to 0.5. At the same structures, 16 r²SCAN levels differed in VASP by 0.04 eV, and 47 formation energies by 0.08 (root mean squares; 3 and 6% of that gap). At 15 sites this defect's formation energy at +1 was higher there, by 0.13 eV (9%) on average, for a reason that we haven't traced. From each method's conduction edge, 27 two-electron levels of added O, and of N, F or Cl in an O's place, lay on average 0.60 eV higher in r²SCAN than in the RPA with G₀W₀'s edge, and 0.42 higher in HSE06 (20 and 14% of G₀W₀'s gap). DD-PBE0's and HISS's differed from the RPA's by 2 and 4% of it (root mean squares). No energy or level of this defect in an amorphous film was compared with a measurement, so those and their trends with composition are unchecked. In crystals, the enthalpies of making ZnCl₂, GaCl₃ and InCl₃ from their metals' oxides and Cl₂, with O₂ given off, were compared with measured ones, at 298 K and with r²SCAN's harmonic modes. HSE06's were 0.06 eV off for each Cl (a root mean square; 25% of these small enthalpies), within our bar of 0.2 eV, r²SCAN's 28%, DD-PBE0's 24% and HISS's 9%. HSE06's changes between metals were off by 12% of the measured changes, within our bar of 50%. None has dispersion, which would lower these open crystals, so errors may cancel there. HSE06's gap of amorphous InGaZnO₄ is 21% under measured ones, and DD-PBE0's and HISS's are 8 to 9% over."], "members": [{"member": "cell 1, site 83 (Ga2Zn)", "r²SCAN": 0.3, "HSE06": 0.14, "DD-PBE0": -0.22, "HISS": -0.02, "HSE06, relaxed": 0.11}, {"member": "cell 3, site 145 (GaZn2)", "r²SCAN": 0.74, "HSE06": 0.55, "DD-PBE0": 0.19, "HISS": 0.37, "HSE06, relaxed": 0.52}, {"member": "cell 5, site 107 (InGaZn2)", "r²SCAN": 0.33, "HSE06": 0.16, "DD-PBE0": -0.21, "HISS": -0.06, "HSE06, relaxed": 0.13}, {"member": "cell 6, site 118 (In2Zn2)", "r²SCAN": 0.6, "HSE06": 0.34, "DD-PBE0": -0.04, "HISS": 0.05, "HSE06, relaxed": 0.31}], "agreement": {"margin": 0.05, "all methods": {"on_each_member's_sign": {"agree": 1, "disagree": 2, "too_close_to_tell": 1}, "on_each_pair's_order": {"agree": 5, "disagree": 0, "too_close_to_tell": 1}}, "HSE06 against r²SCAN": {"on_each_member's_sign": {"agree": 4, "disagree": 0}, "on_each_pair's_order": {"agree": 5, "disagree": 0, "too_close_to_tell": 1}, "mean_difference": -0.195, "mean_absolute_difference_as_percent_of_the_mean_size": 39.6, "mean_absolute_difference_in_changes_between_members_as_percent_of_their_mean_size": 20.1}, "DD-PBE0 against r²SCAN": {"on_each_member's_sign": {"agree": 1, "disagree": 2, "too_close_to_tell": 1}, "on_each_pair's_order": {"agree": 5, "disagree": 0, "too_close_to_tell": 1}, "mean_difference": -0.562, "mean_absolute_difference_as_percent_of_the_mean_size": 114.2, "mean_absolute_difference_in_changes_between_members_as_percent_of_their_mean_size": 23.3}, "HISS against r²SCAN": {"on_each_member's_sign": {"agree": 1, "disagree": 1, "too_close_to_tell": 2}, "on_each_pair's_order": {"agree": 5, "disagree": 0, "too_close_to_tell": 1}, "mean_difference": -0.407, "mean_absolute_difference_as_percent_of_the_mean_size": 82.7, "mean_absolute_difference_in_changes_between_members_as_percent_of_their_mean_size": 44.7}, "HSE06, relaxed against r²SCAN": {"on_each_member's_sign": {"agree": 4, "disagree": 0}, "on_each_pair's_order": {"agree": 5, "disagree": 0, "too_close_to_tell": 1}, "mean_difference": -0.225, "mean_absolute_difference_as_percent_of_the_mean_size": 45.7, "mean_absolute_difference_in_changes_between_members_as_percent_of_their_mean_size": 20.1}}}, {"quantity": "the energy of filling the same site's vacancy from ½Cl₂, from charge 0 to +1, with electrons at the conduction edge, in eV", "methods_and_checks": ["Plane-wave PAW DFT in our DFT code, in periodic amorphous cells of about 72 metal atoms that a learned potential quenched and r²SCAN relaxed. r²SCAN found the structures, and the hybrids are single points there. DD-PBE0 has 1/ε∞ of exact exchange, and HISS is a double range-separated hybrid. Each site is an O that was chosen at random, apart from its cell's others. \"HSE06, relaxed\" is no single point, but has each structure converged again in HSE06. At each charge DFT relaxed starting structures about the site. Where a first round of those gave a form of the wanted sort, with an even number of electrons, a learned potential proposed more. The lowest form of that sort was taken, which needn't be the lowest in the cell. Where hops were searched, it then settled, step by step, into any lower minimum that it reaches with its charge kept, either over less than 0.2 eV or, if that minimum is no hop away, by a way no higher than its lowest hop. The film wasn't annealed about it. At +1 it's the ion Cl⁻ at the chosen O's site, or within 2.5 Å of it. At −1, r²SCAN searched for a form that traps two further electrons on metals, of which one lies within 4.2 Å of that site or of the ion. Where there is none, or the level (+1/−1) lies over the conduction edge, it's a shallow donor as far as this search shows, and any such trap is at most metastable. Its starts had the ion at or beside its site, so that form and level are for an ion that has had no time to diffuse away. Parting into a neutral vacancy and a distant ion is often lower, and is estimated apart, where both were calculated. That adds the vacancy's formation energy to that of the added ion that is its cell's lowest in r²SCAN, with no interaction or barrier. Charge 0 wasn't searched, since all three traps of one electron that we tested gave it to the band in a larger cell. A formation energy has the Fermi level at the same method's conduction edge, counts Cl from ½Cl₂ and O from ½O₂ at rest, and has Kumagai and Oba's correction for a charge's images. A level (q/q′) is the Fermi level at which those charges' lowest forms tie. Unless they say otherwise, levels are counted from the same method's conduction edge in the perfect cell, with its atoms at rest, so a positive one is in the band. The valence edge is that cell's highest filled level, and a level under it means that the holes would rather be in the band. Two charges' forms may lie at different places, and what is calculated from both then includes the energy of that move. A site that has no such form, as one that traps nothing, has no value. At 30 sites of ten such defects in three compositions, r²SCAN's search was repeated with up to twice the starts and other random shakes. Of their 55 forms, 51 kept their energy within 0.05 eV. The other four differed by 0.3 to 0.5 eV (20 to 35% of r²SCAN's mean gap), two each way, so a search can miss a lower form. The two that fell were among the five traps beside F or Cl, so the level (+1/−1) may well be too high, there by 0.15 eV. In cells four times as large, relaxed again in r²SCAN at the lower cutoff and with no new search, 55 formation energies moved by 0.13 eV, and 39 levels by 0.12 (root mean squares; both about 9% of that gap). Those of charged added O, of two holes and of two trapped electrons moved by up to 0.5. At the same structures, 16 r²SCAN levels differed in VASP by 0.04 eV, and 47 formation energies by 0.08 (root mean squares; 3 and 6% of that gap). At 15 sites this defect's formation energy at +1 was higher there, by 0.13 eV (9%) on average, for a reason that we haven't traced. From each method's conduction edge, 27 two-electron levels of added O, and of N, F or Cl in an O's place, lay on average 0.60 eV higher in r²SCAN than in the RPA with G₀W₀'s edge, and 0.42 higher in HSE06 (20 and 14% of G₀W₀'s gap). DD-PBE0's and HISS's differed from the RPA's by 2 and 4% of it (root mean squares). No energy or level of this defect in an amorphous film was compared with a measurement, so those and their trends with composition are unchecked. In crystals, the enthalpies of making ZnCl₂, GaCl₃ and InCl₃ from their metals' oxides and Cl₂, with O₂ given off, were compared with measured ones, at 298 K and with r²SCAN's harmonic modes. HSE06's were 0.06 eV off for each Cl (a root mean square; 25% of these small enthalpies), within our bar of 0.2 eV, r²SCAN's 28%, DD-PBE0's 24% and HISS's 9%. HSE06's changes between metals were off by 12% of the measured changes, within our bar of 50%. None has dispersion, which would lower these open crystals, so errors may cancel there. HSE06's gap of amorphous InGaZnO₄ is 21% under measured ones, and DD-PBE0's and HISS's are 8 to 9% over."], "members": [{"member": "cell 1, site 83 (Ga2Zn)", "r²SCAN": -2.1, "HSE06": -1.66, "DD-PBE0": -1.37, "HISS": -1.89, "HSE06, relaxed": -1.63}, {"member": "cell 3, site 145 (GaZn2)", "r²SCAN": -2.46, "HSE06": -1.95, "DD-PBE0": -1.65, "HISS": -2.08, "HSE06, relaxed": -1.91}, {"member": "cell 5, site 107 (InGaZn2)", "r²SCAN": -2.27, "HSE06": -1.79, "DD-PBE0": -1.48, "HISS": -1.88, "HSE06, relaxed": -1.76}, {"member": "cell 6, site 118 (In2Zn2)", "r²SCAN": -2.4, "HSE06": -1.76, "DD-PBE0": -1.43, "HISS": -1.65, "HSE06, relaxed": -1.73}], "agreement": {"margin": 0.05, "all methods": {"on_each_member's_sign": {"agree": 4, "disagree": 0}, "on_each_pair's_order": {"agree": 3, "disagree": 2, "too_close_to_tell": 1}}, "HSE06 against r²SCAN": {"on_each_member's_sign": {"agree": 4, "disagree": 0}, "on_each_pair's_order": {"agree": 5, "disagree": 0, "too_close_to_tell": 1}, "mean_difference": 0.518, "mean_absolute_difference_as_percent_of_the_mean_size": 22.4, "mean_absolute_difference_in_changes_between_members_as_percent_of_their_mean_size": 52.1}, "DD-PBE0 against r²SCAN": {"on_each_member's_sign": {"agree": 4, "disagree": 0}, "on_each_pair's_order": {"agree": 5, "disagree": 0, "too_close_to_tell": 1}, "mean_difference": 0.825, "mean_absolute_difference_as_percent_of_the_mean_size": 35.8, "mean_absolute_difference_in_changes_between_members_as_percent_of_their_mean_size": 61.2}, "HISS against r²SCAN": {"on_each_member's_sign": {"agree": 4, "disagree": 0}, "on_each_pair's_order": {"agree": 3, "disagree": 2, "too_close_to_tell": 1}, "mean_difference": 0.433, "mean_absolute_difference_as_percent_of_the_mean_size": 18.7, "mean_absolute_difference_in_changes_between_members_as_percent_of_their_mean_size": 134.7}, "HSE06, relaxed against r²SCAN": {"on_each_member's_sign": {"agree": 4, "disagree": 0}, "on_each_pair's_order": {"agree": 5, "disagree": 0, "too_close_to_tell": 1}, "mean_difference": 0.55, "mean_absolute_difference_as_percent_of_the_mean_size": 23.8, "mean_absolute_difference_in_changes_between_members_as_percent_of_their_mean_size": 52.9}}}, {"quantity": "the energy of filling the same site's vacancy from ½Cl₂, from charge +2 to +1, with electrons at the conduction edge, in eV", "methods_and_checks": ["Plane-wave PAW DFT in our DFT code, in periodic amorphous cells of about 72 metal atoms that a learned potential quenched and r²SCAN relaxed. r²SCAN found the structures, and the hybrids are single points there. DD-PBE0 has 1/ε∞ of exact exchange, and HISS is a double range-separated hybrid. Each site is an O that was chosen at random, apart from its cell's others. \"HSE06, relaxed\" is no single point, but has each structure converged again in HSE06. At each charge DFT relaxed starting structures about the site. Where a first round of those gave a form of the wanted sort, with an even number of electrons, a learned potential proposed more. The lowest form of that sort was taken, which needn't be the lowest in the cell. Where hops were searched, it then settled, step by step, into any lower minimum that it reaches with its charge kept, either over less than 0.2 eV or, if that minimum is no hop away, by a way no higher than its lowest hop. The film wasn't annealed about it. At +1 it's the ion Cl⁻ at the chosen O's site, or within 2.5 Å of it. At −1, r²SCAN searched for a form that traps two further electrons on metals, of which one lies within 4.2 Å of that site or of the ion. Where there is none, or the level (+1/−1) lies over the conduction edge, it's a shallow donor as far as this search shows, and any such trap is at most metastable. Its starts had the ion at or beside its site, so that form and level are for an ion that has had no time to diffuse away. Parting into a neutral vacancy and a distant ion is often lower, and is estimated apart, where both were calculated. That adds the vacancy's formation energy to that of the added ion that is its cell's lowest in r²SCAN, with no interaction or barrier. Charge 0 wasn't searched, since all three traps of one electron that we tested gave it to the band in a larger cell. A formation energy has the Fermi level at the same method's conduction edge, counts Cl from ½Cl₂ and O from ½O₂ at rest, and has Kumagai and Oba's correction for a charge's images. A level (q/q′) is the Fermi level at which those charges' lowest forms tie. Unless they say otherwise, levels are counted from the same method's conduction edge in the perfect cell, with its atoms at rest, so a positive one is in the band. The valence edge is that cell's highest filled level, and a level under it means that the holes would rather be in the band. Two charges' forms may lie at different places, and what is calculated from both then includes the energy of that move. A site that has no such form, as one that traps nothing, has no value. At 30 sites of ten such defects in three compositions, r²SCAN's search was repeated with up to twice the starts and other random shakes. Of their 55 forms, 51 kept their energy within 0.05 eV. The other four differed by 0.3 to 0.5 eV (20 to 35% of r²SCAN's mean gap), two each way, so a search can miss a lower form. The two that fell were among the five traps beside F or Cl, so the level (+1/−1) may well be too high, there by 0.15 eV. In cells four times as large, relaxed again in r²SCAN at the lower cutoff and with no new search, 55 formation energies moved by 0.13 eV, and 39 levels by 0.12 (root mean squares; both about 9% of that gap). Those of charged added O, of two holes and of two trapped electrons moved by up to 0.5. At the same structures, 16 r²SCAN levels differed in VASP by 0.04 eV, and 47 formation energies by 0.08 (root mean squares; 3 and 6% of that gap). At 15 sites this defect's formation energy at +1 was higher there, by 0.13 eV (9%) on average, for a reason that we haven't traced. From each method's conduction edge, 27 two-electron levels of added O, and of N, F or Cl in an O's place, lay on average 0.60 eV higher in r²SCAN than in the RPA with G₀W₀'s edge, and 0.42 higher in HSE06 (20 and 14% of G₀W₀'s gap). DD-PBE0's and HISS's differed from the RPA's by 2 and 4% of it (root mean squares). No energy or level of this defect in an amorphous film was compared with a measurement, so those and their trends with composition are unchecked. In crystals, the enthalpies of making ZnCl₂, GaCl₃ and InCl₃ from their metals' oxides and Cl₂, with O₂ given off, were compared with measured ones, at 298 K and with r²SCAN's harmonic modes. HSE06's were 0.06 eV off for each Cl (a root mean square; 25% of these small enthalpies), within our bar of 0.2 eV, r²SCAN's 28%, DD-PBE0's 24% and HISS's 9%. HSE06's changes between metals were off by 12% of the measured changes, within our bar of 50%. None has dispersion, which would lower these open crystals, so errors may cancel there. HSE06's gap of amorphous InGaZnO₄ is 21% under measured ones, and DD-PBE0's and HISS's are 8 to 9% over."], "members": [{"member": "cell 1, site 83 (Ga2Zn)", "r²SCAN": -2.01, "HSE06": -1.95, "DD-PBE0": -2.42, "HISS": -2.76, "HSE06, relaxed": -1.96}, {"member": "cell 3, site 145 (GaZn2)", "r²SCAN": -2.61, "HSE06": -2.58, "DD-PBE0": -3.02, "HISS": -3.18, "HSE06, relaxed": -2.62}, {"member": "cell 5, site 107 (InGaZn2)", "r²SCAN": -2.27, "HSE06": -2.21, "DD-PBE0": -2.65, "HISS": -2.83, "HSE06, relaxed": -2.2}, {"member": "cell 6, site 118 (In2Zn2)", "r²SCAN": -2.16, "HSE06": -2.09, "DD-PBE0": -2.53, "HISS": -2.64, "HSE06, relaxed": -2.11}], "agreement": {"margin": 0.05, "all methods": {"on_each_member's_sign": {"agree": 4, "disagree": 0}, "on_each_pair's_order": {"agree": 5, "disagree": 1}}, "HSE06 against r²SCAN": {"on_each_member's_sign": {"agree": 4, "disagree": 0}, "on_each_pair's_order": {"agree": 6, "disagree": 0}, "mean_difference": 0.055, "mean_absolute_difference_as_percent_of_the_mean_size": 2.4, "mean_absolute_difference_in_changes_between_members_as_percent_of_their_mean_size": 6.3}, "DD-PBE0 against r²SCAN": {"on_each_member's_sign": {"agree": 4, "disagree": 0}, "on_each_pair's_order": {"agree": 6, "disagree": 0}, "mean_difference": -0.392, "mean_absolute_difference_as_percent_of_the_mean_size": 17.3, "mean_absolute_difference_in_changes_between_members_as_percent_of_their_mean_size": 7.9}, "HISS against r²SCAN": {"on_each_member's_sign": {"agree": 4, "disagree": 0}, "on_each_pair's_order": {"agree": 5, "disagree": 1}, "mean_difference": -0.59, "mean_absolute_difference_as_percent_of_the_mean_size": 26.1, "mean_absolute_difference_in_changes_between_members_as_percent_of_their_mean_size": 42.9}, "HSE06, relaxed against r²SCAN": {"on_each_member's_sign": {"agree": 4, "disagree": 0}, "on_each_pair's_order": {"agree": 6, "disagree": 0}, "mean_difference": 0.04, "mean_absolute_difference_as_percent_of_the_mean_size": 2.0, "mean_absolute_difference_in_changes_between_members_as_percent_of_their_mean_size": 12.6}}}, {"quantity": "the barrier of the lowest hop found at charge +1 (Cl moves to another place), in eV", "methods_and_checks": ["Plane-wave PAW DFT in our DFT code, in periodic amorphous cells of about 72 metal atoms that a learned potential quenched and r²SCAN relaxed. r²SCAN found the structures, and the hybrids are single points there. DD-PBE0 has 1/ε∞ of exact exchange, and HISS is a double range-separated hybrid. Each site is an O that was chosen at random, apart from its cell's others. \"HSE06, relaxed\" is no single point, but has each structure converged again in HSE06. At each charge DFT relaxed starting structures about the site. Where a first round of those gave a form of the wanted sort, with an even number of electrons, a learned potential proposed more. The lowest form of that sort was taken, which needn't be the lowest in the cell. Where hops were searched, it then settled, step by step, into any lower minimum that it reaches with its charge kept, either over less than 0.2 eV or, if that minimum is no hop away, by a way no higher than its lowest hop. The film wasn't annealed about it. At +1 it's the ion Cl⁻ at the chosen O's site, or within 2.5 Å of it. At −1, r²SCAN searched for a form that traps two further electrons on metals, of which one lies within 4.2 Å of that site or of the ion. Where there is none, or the level (+1/−1) lies over the conduction edge, it's a shallow donor as far as this search shows, and any such trap is at most metastable. Its starts had the ion at or beside its site, so that form and level are for an ion that has had no time to diffuse away. Parting into a neutral vacancy and a distant ion is often lower, and is estimated apart, where both were calculated. That adds the vacancy's formation energy to that of the added ion that is its cell's lowest in r²SCAN, with no interaction or barrier. Charge 0 wasn't searched, since all three traps of one electron that we tested gave it to the band in a larger cell. A hop moves the defect by over 1.5 Å, or changes which anions are bonded to each other. It keeps its charge all the way, and in r²SCAN has a barrier back of at least 0.15 eV. Ways on which the charge leaves for a band weren't aimed at, and don't count. A move of under 2.5 Å counts only if the ion both loses a metal and gains one. Changing places with an O was hardly searched. A hop may only cross the void that it's in, and leaving that can take several times as much, so the lowest doesn't show how mobile it is. Its hops were aimed at places between the film's atoms. Most leave its own site vacant, though an O may move in. Those by way of a second vacancy, which may be far lower, weren't searched. A hop's barrier is r²SCAN's highest saddle over the start, with no zero-point energy or correction for images. Where it has several, those within 0.1 eV of that one were tested too, and some lower ones, as where its prefactor is large. Its rate adds the waiting time over any of them that lengthens the wait by a quarter or more in some method. An untested one may still be the slowest. A rate is along that one way, and counts no time in any minimum but the start. A hop's end may fall further. A single hop may be undone, so these aren't the activation energies of diffusion. A hop is a site's lowest of its sort in r²SCAN, even where the defect would sooner ionise. A site has no value where none of that sort was converged, and may have none where its search suggests a lower one, so those that have one needn't be typical. Nor has it one in a method in which the hop is shallow, with a filled level at its start or a counted saddle over the conduction edge or within 0.3 eV of it. Of a site's hops that end with the same sort of bonds among anions, only the lowest counts, and none does where a lower way was left unjoined. At 14 sites of seven such defects in two compositions, r²SCAN's search was repeated with about twice the starts and paths. Two, of F and Cl in an O's place, found lower starts and hadn't ended. Of the others' 14 lowest barriers, eight stayed within 0.05 eV, and six fell, by 3 to 23%, so a lower hop is often missed. Converged again in cells four times as large, in r²SCAN at the lower cutoff, 13 barriers moved by 0.06 eV (root mean square; 4% of their mean), and one of them by about 20%. Another, which moves 26 atoms, didn't converge there. At the same structures, 94 r²SCAN barriers, none of them O₂'s, differed in VASP by 0.05 eV (root mean square; 4% of their mean), and the oxide ion's by 9%. Against the RPA at the same structures, 131 barriers of F, Cl, N₂ and the oxide ion differed by 8% in r²SCAN, 4% in HSE06, 5% in DD-PBE0 and 14% in HISS (root mean squares, over their mean of 1.3 eV). These defects' prefactors weren't tested, and nor was the harmonic approximation. We know of no measured barrier or rate that is surely this defect's, so these values are unchecked."], "members": [{"member": "cell 1, site 83 (Ga2Zn)", "r²SCAN": 1.72, "HSE06": 1.71, "DD-PBE0": 1.74, "HISS": 1.9, "HSE06, relaxed": 1.72}, {"member": "cell 3, site 145 (GaZn2)", "r²SCAN": 1.38, "HSE06": 1.42, "DD-PBE0": 1.44, "HISS": 1.58, "HSE06, relaxed": 1.43}, {"member": "cell 4, site 130 (InZn2)", "note": "Its defect led to a lower form of the cell. It starts from a lower form than the first search's, into which it settled.", "r²SCAN": 1.68, "HSE06": 1.74, "DD-PBE0": 1.73, "HISS": 1.66, "HSE06, relaxed": 1.75}, {"member": "cell 5, site 107 (InGaZn2)", "r²SCAN": 0.71, "HSE06": 0.64, "DD-PBE0": 0.63, "HISS": 0.5, "HSE06, relaxed": 0.65}, {"member": "cell 6, site 118 (In2Zn2)", "r²SCAN": 1.02, "HSE06": 1.06, "DD-PBE0": 1.07, "HISS": 1.12, "HSE06, relaxed": 1.07}], "agreement": {"margin": 0.05, "all methods": {"on_each_member's_sign": {"agree": 5, "disagree": 0}, "on_each_pair's_order": {"agree": 9, "disagree": 0, "too_close_to_tell": 1}}, "HSE06 against r²SCAN": {"on_each_member's_sign": {"agree": 5, "disagree": 0}, "on_each_pair's_order": {"agree": 9, "disagree": 0, "too_close_to_tell": 1}, "mean_difference": 0.012, "mean_absolute_difference_as_percent_of_the_mean_size": 3.4, "mean_absolute_difference_in_changes_between_members_as_percent_of_their_mean_size": 11.6}, "DD-PBE0 against r²SCAN": {"on_each_member's_sign": {"agree": 5, "disagree": 0}, "on_each_pair's_order": {"agree": 9, "disagree": 0, "too_close_to_tell": 1}, "mean_difference": 0.02, "mean_absolute_difference_as_percent_of_the_mean_size": 4.0, "mean_absolute_difference_in_changes_between_members_as_percent_of_their_mean_size": 11.6}, "HISS against r²SCAN": {"on_each_member's_sign": {"agree": 5, "disagree": 0}, "on_each_pair's_order": {"agree": 9, "disagree": 0, "too_close_to_tell": 1}, "mean_difference": 0.05, "mean_absolute_difference_as_percent_of_the_mean_size": 10.9, "mean_absolute_difference_in_changes_between_members_as_percent_of_their_mean_size": 38.1}, "HSE06, relaxed against r²SCAN": {"on_each_member's_sign": {"agree": 5, "disagree": 0}, "on_each_pair's_order": {"agree": 9, "disagree": 0, "too_close_to_tell": 1}, "mean_difference": 0.022, "mean_absolute_difference_as_percent_of_the_mean_size": 3.5, "mean_absolute_difference_in_changes_between_members_as_percent_of_their_mean_size": 11.6}}}]}